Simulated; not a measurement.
{"formula": "Y3Ni2Al6", "space_group": "Im-3m", "property": "orbital make-up of the electronic states", "method": {"name": "r²SCAN, with Löwdin's projections of the states", "program": "our DFT code", "known_error": "In our tests on 61 crystals, our DFT code and VASP agreed within 0.05 eV on a centre and 1 point on a share nine times in ten, but another choice of orbitals often changes a share by 10 to 60% of itself, and typically moves a centre by 0.1 eV, or by 0.3 for an early metal's d and 0.7 for a metal's p."}, "notes": ["Our DFT code projects the states on free atoms' orbitals, made orthogonal by Löwdin's method, and our own script averages over energy, so counts and shares are approximate.", "A shell's centre is the mean energy of the middle 80% of its filled states, over all its element's atoms, and its marks are the means around their 10% and 90% points. Its count includes its share of the bonds, so a formally empty shell has one too.", "Energies are from the Fermi level, and states are counted down to −12 eV, or −17 for Y 4d and Al 3p. A shell may have gaps between its marks, so its centre is a mean and needn't be a level. Weight in a distant band can pull a mark far out, and the centre too.", "Densities of states are of both spins, and are converged to about 5%, except beside narrow peaks and in dips. Those at the Fermi level are averaged over about 0.1 eV, so beside a steep edge they take in its tail.", "The rest of the states lies in shells that aren't named, such as most elements' outer s, or in no orbital, as between the atoms. Most metals' empty p shells aren't projected on, so their neighbours' counts and shares take in part of that weight.", "The d shell of Y is wide enough to take in part of the neighbours' states, so its weight in the filled states and at the Fermi level can be too high."], "structure": {"cell": {"a": 9.283}, "sites": [["Y", "12e", 0.2698, 0, 0], ["Ni", "8c", 0.25, 0.25, 0.25], ["Al", "24h", 0, 0.3295, 0.3295]], "relaxed_in": "r²SCAN", "starting_structure": "a calculated one from the Alexandria database"}, "values": {"filled_shells": {"Y 4d": {"electrons_per_atom": 2.2, "centre_eV": -1.68, "lower_mark_eV": -5.4, "upper_mark_eV": -0.3}, "Ni 3d": {"electrons_per_atom": 8.8, "centre_eV": -2.2, "lower_mark_eV": -3.2, "upper_mark_eV": -1.3}, "Al 3p": {"electrons_per_atom": 2.3, "centre_eV": -3.39, "lower_mark_eV": -7.2, "upper_mark_eV": -0.8}}, "states_at_the_fermi_level_per_eV_per_atom": 0.28, "mean_states_per_eV_per_atom_in_ranges_from_the_fermi_level": {"−1.5 to 0 eV": 0.59, "−0.3 to 0 eV": 0.45, "0 to 0.3 eV": 0.35, "0 to 1.5 eV": 0.47}, "shares_at_the_fermi_level_percent": {"Y 4d": 46, "Al 3p": 30, "Ni 3d": 13, "the rest": 11}, "states_at_the_fermi_level_per_eV_per_atom_of_its_element": {"Y 4d": 0.47, "Ni 3d": 0.2, "Al 3p": 0.15}}, "ground_state": {"method": "r²SCAN", "program": "our DFT code", "energy_above_hull_meV_per_atom": 103, "magnetic_order": "none"}, "notes_on_the_results": {"notes": ["Within 1.5 eV of the Fermi level the density of states, per eV and atom and averaged over about 0.1 eV, is highest (1.06) at −0.40 eV. It stays above half of that from −0.62 to −0.18 eV. Within 1.5 eV of the Fermi level it is lowest (0.27) at +0.05 eV."]}, "run_times": {"this_property": ["Our DFT code, r²SCAN single point with density of states (22 atoms, 6×6×6 k-mesh, 10×10×10 k-mesh for the density of states): 11 s on 16 vCPUs (AMD EPYC)."]}}